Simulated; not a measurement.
{"material": "amorphous Al₃O₃N", "defect": "interstitial O", "method": "These results are calculated by density functional theory, in the hybrid HSE06 unless a key names another functional. The film is modelled by 6 periodic cells, with no surface, which were chosen from 12 for a low energy and a wide gap. First the learned potential PET-MAD-S 1.6 quenched them from the melt at about 60 K/ps, with springs to keep hot anions from pairing. r²SCAN then aged each by keeping whichever of over 100 local disturbances lowered it, and r²SCAN+rVV10 relaxed it to zero stress. Plain r²SCAN then relaxed its atoms once more. Each site is a random hollow of a cell. The film only relaxes about the defect, and isn't melted or annealed with it. The search can move the defect by a bond or more, and to another place at each charge. Our plane-wave PAW DFT code relaxed each charge at fixed volume and spin, first in r²SCAN (500 eV) from distorted starts and from the neighbouring charges' structures, and then in HSE06 (450 eV) from the best of those, at the k-point (¼, ¼, ¼), with Γ too for the band edges. Spin–orbit coupling and zero-point motion are left out. Charged cells have Kumagai and Oba's correction, and vertical levels that of Gake et al., both in our own code, with the film's dielectric constants from perturbation theory in r²SCAN, at Γ in one to three of its cells.", "known_error": "In our tests, mostly on vacancies, H and main-group guests in oxides and nitrides, a site's thermodynamic level in HSE06 moved by 0.05 eV in VASP at the same structures (root mean square), by 0.2 in a cell four times as large, and by 0.2 with 60% more starts, which moved a mean of six sites by 0.1. Most hardly moved, and a few by 1 eV or more. Those starts moved HSE06's vertical levels by 0.4 eV, and formation energies in both HSE06 and r²SCAN by 0.2, apart from two sites in Si₃N₄. Where we compared them, HSE06's gaps of such cells lay from about 1.5 eV under measured ones (SiO₂ and AlN) to about 1 over (Nb₂O₅), so whether a level near an edge is in a real film's gap isn't settled.", "check_against_measurements": "We found no measured level of an identified defect in an amorphous nitride. In HSE06, eleven vertical levels in amorphous oxides were 0.9 eV from measured absorption, photoemission and detrapping energies (root mean square), which misses our bar of 0.6, though an absorption also has the attraction that these leave out. The error in a change was 1.2 eV, against 2.1 for predicting none. HSE06's thermodynamic levels in two silicate glasses failed against redox potentials in melts: under 80% of pairs were in order, and changes were worse than predicting none. A melt compensates each charge and these cells don't, and the errors follow the defect's charge, by about 1 eV for each unit.", "definitions": "A level is the Fermi level at which two relaxed charges are equal in energy, whatever barrier lies between them. A vertical level keeps the atoms of its first charge, and has no attraction between electron and hole. Each method's edges are its own highest filled and lowest empty levels of the same cell with nothing added. They can be tail states, and they and the film's own traps can lie on the miscoordinated atoms that a fast quench leaves. U is the level at which a charge gains an electron less that at which it loses one. It is given only at sites where every carrier is on or beside the defect, so its mean needn't be the difference of the mean levels. A carrier counts as spread if under about half of it lies in a sphere of 15 atoms' volume. So small a cell can't hold a shallow, hydrogen-like state. A state with no unpaired electron is spin-restricted. Each method has its own state of each charge, which is the lowest that it found, except that one with a spread carrier has to be 0.7 eV lower to count, and one with a carrier trapped elsewhere 0.5 eV. Charges that weren't tried can be lower, as the film itself can trap further carriers. A bond is any contact within 0.45 Å of the covalent radii's sum that no third atom bridges at over 80°. Formation energies have the Fermi level at the method's own valence edge, and exchange atoms with O₂ molecules. They leave out what the glass itself gained, where undoing the defect shows a gain. An atom's spin or share is that in its Voronoi cell.", "charges_tried": ["+1", "0", "−1", "−2"], "site": "5 of 6", "place_angstrom": [3.04, 0.37, 6.96], "the_host_cells_atoms_by_number_of_bonds_in_r2scan": {"Al": {"4": 36, "5": 11, "6": 1}, "N": {"3": 1, "4": 15}, "O": {"2": 4, "3": 42, "4": 2}}, "structure_before_relaxing_made_from_the_r2scan_host": {"lattice_angstrom": [[10.747, 0.063, -0.013], [0.063, 10.607, -0.083], [-0.013, -0.084, 10.771]], "positions_angstrom": {"Al1": [4.97, 9.15, 8.51], "Al2": [7.06, 2.81, 0.68], "Al3": [4.66, 8.44, 1.82], "Al4": [0.0, 4.82, 3.97], "Al5": [1.04, 0.52, 3.96], "Al6": [10.38, 3.43, 6.96], "Al7": [1.44, 8.41, 1.84], "Al8": [4.09, 1.99, 5.47], "Al9": [0.85, 1.63, 9.69], "Al10": [5.42, 4.84, 6.06], "Al11": [10.29, 10.41, 0.1], "Al12": [6.52, 3.32, 3.67], "Al13": [8.09, 8.86, 5.52], "Al14": [4.03, 7.39, 6.82], "Al15": [5.73, 10.06, 4.16], "Al16": [8.5, 2.11, 8.92], "Al17": [7.48, 10.3, 1.66], "Al18": [2.21, 3.86, 5.64], "Al19": [1.38, 2.98, 1.75], "Al20": [2.85, 3.93, 10.62], "Al21": [6.45, 6.98, 9.17], "Al22": [5.55, 5.58, 1.44], "Al23": [3.93, 1.57, 8.52], "Al24": [3.11, 9.58, 5.5], "Al25": [1.36, 7.62, 8.22], "Al26": [2.93, 4.55, 7.99], "Al27": [8.13, 5.8, 4.82], "Al28": [8.09, 5.38, 10.43], "Al29": [6.74, 0.98, 6.61], "Al30": [8.04, 4.92, 7.69], "Al31": [2.77, 5.56, 2.85], "Al32": [5.24, 0.34, 0.28], "Al33": [8.39, 7.1, 2.32], "Al34": [9.85, 7.68, 10.35], "Al35": [8.19, 9.63, 8.49], "Al36": [1.31, 1.1, 6.67], "Al37": [2.24, 10.04, 9.14], "Al38": [3.59, 6.93, 9.96], "Al39": [9.07, 2.25, 4.69], "Al40": [5.78, 6.73, 4.04], "Al41": [5.72, 4.04, 9.25], "Al42": [9.47, 7.08, 7.56], "Al43": [1.74, 6.68, 5.58], "Al44": [10.71, 9.27, 6.23], "Al45": [2.51, 0.35, 1.35], "Al46": [9.08, 4.17, 2.27], "Al47": [4.35, 2.81, 2.24], "Al48": [9.7, 10.02, 3.06], "N49": [9.24, 5.75, 3.33], "N50": [5.91, 3.66, 1.81], "N51": [2.95, 3.99, 1.75], "N52": [4.0, 3.32, 9.25], "N53": [6.61, 4.83, 4.68], "N54": [4.24, -0.02, 9.52], "N55": [9.12, 3.63, 8.21], "N56": [8.16, 6.39, 8.83], "N57": [1.42, 10.25, 5.49], "N58": [4.75, 7.25, 8.58], "N59": [3.85, 3.96, 6.37], "N60": [9.0, 8.8, 7.11], "N61": [6.22, 5.45, 10.39], "N62": [1.72, 5.2, 4.48], "N63": [1.32, 0.25, -0.03], "N64": [2.1, 1.23, 8.31], "O65": [7.52, 2.08, 5.53], "O66": [9.13, 9.28, 9.92], "O67": [1.01, 9.34, 7.9], "O68": [10.09, 1.07, 3.94], "O69": [2.93, 7.86, 5.21], "O70": [4.04, 9.2, 6.99], "O71": [0.74, 9.66, 2.88], "O72": [10.42, 1.7, 6.7], "O73": [3.06, 9.29, 1.68], "O74": [5.86, 9.45, 1.0], "O75": [5.13, 6.57, 5.79], "O76": [7.7, 0.71, 8.09], "O77": [1.78, 1.45, 2.58], "O78": [8.43, 8.83, 2.4], "O79": [6.71, 9.99, 5.69], "O80": [4.35, 7.02, 0.79], "O81": [6.93, 2.8, 9.66], "O82": [8.91, 5.81, 6.4], "O83": [6.84, 1.05, 0.6], "O84": [5.02, 1.48, 6.99], "O85": [0.05, 3.76, 2.51], "O86": [1.3, 4.02, 7.21], "O87": [2.51, 6.42, 7.27], "O88": [9.2, 0.27, 1.57], "O89": [2.66, 5.43, 9.67], "O90": [10.09, 3.72, 5.17], "O91": [0.35, 7.38, 6.38], "O92": [10.68, 6.99, 8.93], "O93": [6.71, 6.59, 2.32], "O94": [8.23, 2.95, 3.2], "O95": [8.49, 3.98, 0.65], "O96": [4.47, 5.87, 3.07], "O97": [2.22, 2.11, 5.33], "O98": [6.73, 0.32, 3.23], "O99": [5.18, 8.48, 3.53], "O100": [2.46, 8.22, 9.53], "O101": [0.21, 8.56, 0.61], "O102": [9.58, 9.32, 4.72], "O103": [4.84, 2.6, 3.97], "O104": [6.29, 4.57, 7.62], "O105": [1.75, 6.79, 2.25], "O106": [9.85, 1.3, 9.79], "O107": [1.32, 3.09, -0.06], "O108": [6.67, 8.85, 8.88], "O109": [7.43, 7.43, 4.73], "O110": [4.07, 1.28, 1.29], "O111": [8.97, 6.67, 0.65], "O112": [4.11, 0.18, 4.8], "O113": [3.04, 0.37, 6.96]}}, "gap_in_hse06_ev": 4.52, "gap_in_r2scan_ev": 3.7, "levels": [{"charges": "+1/0", "above_valence_edge_in_hse06_ev": 1.86, "below_conduction_edge_in_hse06_ev": 2.66, "above_valence_edge_in_r2scan_ev": 1.26, "notes_on_hse06": ["Here a carrier lies mainly on the film's atoms beyond the defect's first neighbours at charge +1, in a trap that the film has anyway or that the defect made, or the defect has moved."]}, {"charges": "0/−1", "above_valence_edge_in_hse06_ev": 2.97, "below_conduction_edge_in_hse06_ev": 1.55, "above_valence_edge_in_r2scan_ev": 2.16}, {"charges": "−1/−2", "above_valence_edge_in_hse06_ev": 2.01, "below_conduction_edge_in_hse06_ev": 2.51, "above_valence_edge_in_r2scan_ev": 1.56}, {"charges": "0/−2", "above_valence_edge_in_hse06_ev": 2.49, "below_conduction_edge_in_hse06_ev": 2.03, "above_valence_edge_in_r2scan_ev": 1.86}], "vertical_levels": [{"from_charge": "0", "to_charge": "+1", "above_valence_edge_in_hse06_ev": 0.21, "below_conduction_edge_in_hse06_ev": 4.31}, {"from_charge": "−1", "to_charge": "−2", "above_valence_edge_in_hse06_ev": 3.78, "below_conduction_edge_in_hse06_ev": 0.74}, {"from_charge": "−2", "to_charge": "−1", "above_valence_edge_in_hse06_ev": 0.61, "below_conduction_edge_in_hse06_ev": 3.91}], "u_by_charge_in_hse06_ev": {"−1": -0.96}, "states_in_hse06": [{"charge": "+1", "unpaired_electrons": 1, "carriers": "some trapped elsewhere in the film", "lowest_of_the_charges_tried_at_fermi_levels": "below 1.86 eV", "formation_energy_in_hse06_ev": -2.7, "formation_energy_in_r2scan_ev": -2.24, "correction_included_in_hse06_ev": 0.41, "bonds_of_the_added_O": "Al at 1.73, Al at 1.75, Al at 1.97 Å", "new_bonds_between_anions": ["N63–N64 at 1.40 Å"], "atoms_with_most_spin": [{"atom": "N64", "spin": 0.66, "from_the_added_atom_angstrom": 2.9, "bonds": "N at 1.40, Al at 1.91, Al at 1.93 Å"}, {"atom": "N63", "spin": 0.2, "from_the_added_atom_angstrom": 4.1, "bonds": "N at 1.40, Al at 1.91, Al at 1.92, Al at 1.99 Å"}], "trapped_pairs": [{"what": "two holes, in a new bond", "mainly_on": [{"atom": "N63", "from_the_added_atom_angstrom": 4.1, "bonds": "N at 1.40, Al at 1.91, Al at 1.92, Al at 1.99 Å"}, {"atom": "N64", "from_the_added_atom_angstrom": 2.9, "bonds": "N at 1.40, Al at 1.91, Al at 1.93 Å"}]}], "unpaired_electrons_tried_in_either_method": [1, 3], "starts": {"HSE06": 2, "r²SCAN": 25}, "largest_force_ev_per_angstrom": 0.015, "relaxed_positions_of_atoms_that_moved_over_0.15_angstrom": {"Al5": [1.12, 0.86, 4.16], "Al8": [3.97, 1.9, 5.6], "Al9": [0.18, 2.27, 9.37], "Al11": [10.19, 10.55, 0.13], "Al12": [6.38, 3.39, 3.57], "Al16": [8.33, 2.07, 8.97], "Al19": [1.26, 3.08, 1.64], "Al23": [4.19, 1.54, 8.37], "Al29": [6.91, 0.96, 6.54], "Al30": [8.15, 4.84, 7.76], "Al36": [1.41, 0.51, 7.26], "Al37": [2.53, 9.9, 9.49], "Al39": [9.02, 2.29, 4.49], "Al44": [10.67, 9.15, 5.92], "Al45": [2.4, 0.33, 1.58], "N55": [9.28, 3.52, 8.32], "N64": [1.57, 1.0, 9.65], "O65": [7.86, 2.08, 5.7], "O67": [1.47, 9.52, 8.04], "O70": [4.21, 9.19, 6.93], "O71": [0.92, 9.85, 2.84], "O72": [10.96, 1.79, 7.57], "O77": [1.62, 1.59, 2.5], "O84": [5.35, 1.59, 6.94], "O90": [10.16, 3.57, 5.17], "O92": [10.74, 7.15, 8.94], "O97": [2.16, 2.2, 4.92], "O100": [2.51, 8.11, 9.7], "O101": [0.21, 8.7, 0.7], "O102": [9.6, 9.15, 4.53], "O106": [9.59, 1.39, 10.03], "O107": [1.08, 3.34, -0.15], "O113": [2.98, 1.2, 7.15]}}, {"charge": "0", "unpaired_electrons": 0, "carriers": "on or beside the defect", "lowest_of_the_charges_tried_at_fermi_levels": "above 1.86 eV and below 2.49 eV", "formation_energy_in_hse06_ev": -0.84, "formation_energy_in_r2scan_ev": -0.99, "bonds_of_the_added_O": "Al at 1.75, Al at 1.76, Al at 1.93 Å", "new_bonds_between_anions": ["N63–N64 at 1.58 Å"], "unpaired_electrons_tried_in_either_method": [0, 2], "starts": {"HSE06": 2, "r²SCAN": 25}, "largest_force_ev_per_angstrom": 0.048, "relaxed_positions_of_atoms_that_moved_over_0.15_angstrom": {"Al5": [1.11, 0.82, 4.17], "Al8": [3.96, 1.9, 5.62], "Al9": [0.36, 2.12, 9.41], "Al12": [6.4, 3.37, 3.6], "Al23": [4.05, 1.49, 8.43], "Al24": [3.05, 9.7, 5.67], "Al36": [1.37, 0.5, 7.42], "Al37": [2.51, 9.84, 9.46], "Al38": [3.7, 6.82, 9.97], "Al39": [9.01, 2.29, 4.51], "Al44": [10.66, 9.16, 5.95], "N57": [1.27, 10.31, 5.63], "N64": [1.79, 1.01, 9.4], "O65": [7.76, 2.07, 5.63], "O67": [1.47, 9.38, 8.0], "O70": [4.24, 9.19, 6.95], "O71": [0.88, 9.77, 2.95], "O72": [10.88, 1.8, 7.57], "O77": [1.63, 1.52, 2.47], "O84": [5.31, 1.59, 7.01], "O97": [2.16, 2.21, 4.87], "O100": [2.5, 8.06, 9.72], "O101": [0.24, 8.7, 0.71], "O102": [9.55, 9.17, 4.57], "O106": [9.66, 1.4, 10.01], "O107": [1.08, 3.3, -0.11], "O113": [2.96, 1.14, 7.09]}}, {"charge": "−1", "unpaired_electrons": 1, "carriers": "on or beside the defect", "formation_energy_in_hse06_ev": 2.13, "formation_energy_in_r2scan_ev": 1.18, "correction_included_in_hse06_ev": 0.17, "bonds_of_the_added_O": "Al at 1.81, Al at 1.84, Al at 1.87, Al at 2.09 Å", "atoms_with_most_spin": [{"atom": "N64", "spin": 0.63, "from_the_added_atom_angstrom": 2.3, "bonds": "Al at 1.78, Al at 1.95, Al at 2.00, Al at 2.04 Å"}, {"atom": "N63", "spin": 0.2, "from_the_added_atom_angstrom": 4.5, "bonds": "Al at 1.85, Al at 1.88, Al at 1.90, Al at 1.93 Å"}], "other_minima": [{"uncorrected_energy_over_this_in_hse06_ev": 0.16, "unpaired_electrons": 1}], "unpaired_electrons_tried_in_either_method": [1], "starts": {"HSE06": 3, "r²SCAN": 24}, "largest_force_ev_per_angstrom": 0.027, "relaxed_positions_of_atoms_that_moved_over_0.15_angstrom": {"Al5": [1.1, 0.85, 4.2], "Al6": [10.47, 3.28, 7.01], "Al8": [3.98, 1.89, 5.55], "Al9": [0.65, 1.74, 9.97], "Al23": [3.91, 1.51, 8.37], "Al24": [3.12, 9.77, 5.69], "Al36": [1.29, 0.57, 7.2], "Al37": [2.38, 10.03, 9.44], "Al44": [10.64, 9.2, 5.91], "Al45": [2.39, 0.33, 1.55], "N64": [1.98, 1.32, 8.86], "O67": [1.35, 9.5, 7.99], "O69": [2.95, 7.99, 5.33], "O70": [4.3, 9.19, 6.95], "O71": [0.82, 9.78, 2.81], "O72": [10.6, 1.56, 7.03], "O84": [5.28, 1.64, 6.99], "O97": [2.15, 2.26, 4.88], "O100": [2.47, 8.18, 9.68], "O102": [9.52, 9.2, 4.54], "O106": [9.72, 1.34, 9.96], "O107": [1.2, 3.23, 0.08], "O113": [3.03, 0.95, 6.85]}}, {"charge": "−2", "unpaired_electrons": 0, "lowest_of_the_charges_tried_at_fermi_levels": "above 2.49 eV", "formation_energy_in_hse06_ev": 4.14, "formation_energy_in_r2scan_ev": 2.74, "correction_included_in_hse06_ev": 0.66, "bonds_of_the_added_O": "Al at 1.81, Al at 1.84, Al at 1.86, Al at 1.97 Å", "unpaired_electrons_tried_in_either_method": [0], "starts": {"HSE06": 2, "r²SCAN": 13}, "largest_force_ev_per_angstrom": 0.01, "relaxed_positions_of_atoms_that_moved_over_0.15_angstrom": {"Al5": [0.97, 1.18, 4.62], "Al6": [10.56, 3.33, 6.91], "Al7": [1.37, 8.27, 1.63], "Al8": [4.02, 1.76, 5.48], "Al9": [0.71, 1.65, 10.04], "Al11": [10.21, 10.29, 0.09], "Al18": [2.35, 4.0, 5.64], "Al19": [1.4, 2.99, 1.92], "Al23": [3.77, 1.53, 8.36], "Al24": [3.14, 9.74, 5.64], "Al25": [1.52, 7.82, 8.43], "Al29": [6.81, 1.07, 6.5], "Al30": [8.19, 4.91, 7.74], "Al32": [5.03, 0.36, 0.39], "Al34": [9.66, 7.57, 10.15], "Al36": [1.37, 0.57, 7.21], "Al37": [2.34, 10.21, 9.53], "Al39": [9.03, 2.38, 4.53], "Al42": [9.61, 7.17, 7.35], "Al44": [10.62, 9.21, 5.77], "Al45": [2.09, 0.13, 1.86], "Al48": [9.8, 10.14, 2.92], "N55": [9.21, 3.5, 8.05], "N59": [3.87, 4.24, 6.53], "N60": [9.05, 8.87, 6.94], "N63": [1.18, 0.23, 0.25], "N64": [1.9, 1.39, 8.77], "O65": [7.56, 2.15, 5.38], "O67": [1.37, 9.53, 8.06], "O70": [4.3, 9.16, 6.93], "O71": [0.75, 9.61, 2.61], "O72": [10.89, 1.69, 6.45], "O77": [1.58, 1.51, 2.82], "O78": [8.39, 8.86, 2.23], "O83": [6.68, 1.05, 0.59], "O84": [5.26, 1.73, 6.91], "O87": [2.43, 6.71, 7.33], "O91": [0.23, 7.41, 6.05], "O92": [10.73, 7.13, 8.75], "O97": [2.31, 2.4, 4.99], "O100": [2.5, 8.22, 9.84], "O101": [0.08, 8.42, 0.44], "O102": [9.46, 9.33, 4.46], "O104": [6.42, 4.68, 7.68], "O105": [1.7, 6.67, 2.09], "O107": [1.21, 3.17, 0.15], "O108": [6.7, 8.79, 8.72], "O110": [3.87, 1.17, 1.49], "O112": [4.11, 0.1, 4.61], "O113": [3.12, 0.8, 6.77]}}]}